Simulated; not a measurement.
{"formula": "Al2SiSe", "space_group": "I-42d", "property": "piezoelectric response", "method": {"name": "r²SCAN, from the Berry phases and stresses of strained cells, the Born charges and the vibrations at Γ, at 0 K", "program": "dft", "known_error": "In our tests of r²SCAN on three crystals like wurtzite, d₃₃ was 2 to 20% from the measured one, and a soft crystal's coefficients, or those whose electrons' and atoms' parts largely cancel, can be much further off."}, "notes": ["The coefficients are the independent ones of one domain, in Voigt's notation, with x along a and y in the plane of a and b. e is for a held strain, and d for a free crystal. Both change sign in the inverted crystal.", "The remaining notes are on the crystal's structure and ground state.", "The gap in r²SCAN is typically 20 to 30% too narrow, by our tests."], "caution": "Some of these results are doubtful; see the notes after them.", "structure": {"cell": {"a": 5.702, "c": 11.528}, "sites": [["Al", "8d", 0.2298, 0.25, 0.125], ["Si", "4a", 0, 0, 0], ["Se", "4b", 0, 0, 0.5]], "relaxed_in": "r²SCAN", "starting_structure": "a calculated one from the Alexandria database"}, "values": {"largest_longitudinal_e_C_per_m2": 0.23, "largest_longitudinal_d_pC_per_N": 2.5, "largest_shear_d_pC_per_N": 4.7, "size_of_hydrostatic_d_pC_per_N": 0.0, "largest_longitudinal_g_mV_m_per_N": 24.1, "largest_thickness_coupling_k2_percent": 0.4, "largest_shear_thickness_coupling_k2_percent": 1.0, "largest_clamped_film_e31f_C_per_m2": 0.21, "largest_harvesting_figure_GPa": 0.44, "e_C_per_m2": {"e14": 0.21, "e36": 0.18}, "d_pC_per_N": {"d14": 4.7, "d36": 3.7}, "elastic_constants_GPa": {"C11": 96.5, "C12": 51.8, "C13": 48.0, "C33": 103, "C44": 45.3, "C66": 48.5}}, "ground_state": {"method": "r²SCAN", "program": "dft", "energy_above_hull_meV_per_atom": 71, "magnetic_order": "none"}, "notes_on_the_results": {"notes": ["The longitudinal e is largest in size along (x, y, z) = (0.58, 0.58, 0.58), at +0.23 C/m². Of that, +0.85 comes from the electrons with the atoms held, and −0.62 from the atoms' shifts.", "A plate's most nearly longitudinal thickness vibration has a coupling k² of up to 0.4%, with the plate's normal along (x, y, z) = (0.58, 0.58, 0.58). Along it, the static permittivity with the cell held is 11.8, and the stiffness against stretching is 127 GPa. A shear thickness vibration's k² is up to 1.0%, with the normal along the lattice's [110]. Its motion is along (x, y, z) = (0.00, 0.00, 1.00), with an e of 0.21 C/m² in size and a stiffness at zero field of 45.3 GPa. The static permittivity along that normal is 11.7.", "In a film that its substrate holds in the plane, the transverse coefficient e₃₁,f, which is the charge on its faces for a stretch in the plane, is up to 0.21 C/m² in size, with the film's normal along a. With that normal, e₃₁,f is −0.21 C/m² for a stretch along (x, y, z) = (0.00, 0.71, −0.71), against +0.21 for one across that. Of the −0.21, −0.75 comes from the electrons with the atoms held, and +0.54 from the atoms' shifts. The harvesting figure e₃₁,f²/ε is up to 0.44 GPa, with the normal along a, where the film's relative permittivity is 11.7.", "In size, the largest longitudinal d is 2.5 pC/N, along (x, y, z) = (0.58, 0.58, 0.58). The largest voltage coefficient g of a plate with electrodes on its faces, which is d over the free crystal's permittivity, both along its normal, is 24.1 mV m/N, along (x, y, z) = (0.58, 0.58, 0.57). The largest shear coefficient of any cut is 4.7 pC/N in size, with the field along a, and the shear in the plane normal to the field. The crystal isn't polar, so an equal pressure on all sides gives no polarisation.", "The electrons' and the atoms' parts largely cancel, so e and the figures that follow from it are rough."]}, "run_times": {"this_property": ["r²SCAN DFPT Γ-point phonons, permittivity and Born charges with their ground state (8 atoms, 75 k-points, further k-points of its own for the field's response): 26 s on 16 vCPUs (AMD EPYC).", "r²SCAN single point with Berry-phase polarisation, 5 runs (8 atoms, 6×6×6 k-mesh): 20 to 32 s each on 4 vCPUs (AMD EPYC), summing to 2.1 min.", "Together these used 15 vCPU-minutes."]}}